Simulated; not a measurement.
{"formula": "ZnMo2O7", "space_group": "P2_1", "property": "electric field gradients and quadrupole couplings", "method": {"name": "r²SCAN", "program": "dft", "known_error": "In our tests on 74 crystals, 83 quadrupole couplings of various elements lay typically 10% from the measured ones, and within 25% four times in five, though small ones can be far off."}, "notes": ["The gradients are for atoms at rest. Vzz is the tensor's principal value of largest size. A coupling is the size of eQVzz/h, for the isotope's tabulated quadrupole moment Q (Stone, IAEA, INDC(NDS)-0833, 2021). A site's number counts its element's sites in the structure's order.", "The remaining notes are on the crystal's structure and ground state.", "In a wide-gap oxide of Ti, V, Nb, Ta, Mo or W, the gap in r²SCAN is typically 0 to 15% below the measured edge of absorption, by our tests."], "caution": "Some of these results are doubtful; see the notes after them.", "structure": {"cell": {"a": 5.778, "b": 6.859, "c": 8.021, "beta": 109.59}, "sites": [["Zn", "2a", -0.1157, 0, 0.1164], ["Mo", "2a", 0.0175, 0.5234, 0.289], ["Mo", "2a", 0.5367, 0.4662, 0.714], ["O", "2a", 0.02, 0.4342, 0.0816], ["O", "2a", 0.1997, 0.0982, 0.2811], ["O", "2a", 0.1888, 0.8834, 0.6582], ["O", "2a", 0.1098, 0.2589, 0.7372], ["O", "2a", 0.304, 0.491, 0.4921], ["O", "2a", 0.3637, 0.7299, 0.2418], ["O", "2a", 0.4374, 0.5592, 0.8848]], "relaxed_in": "r²SCAN", "starting_structure": "a calculated one from the Materials Project"}, "values": {"sites": {"Zn": {"Vzz_1e21_V_per_m2": 6.41, "asymmetry": 0.94, "Vzz_axis": "at 80° to its shortest bond (to O)", "isotope": "67Zn", "quadrupole_coupling_size_MHz": 18.9, "highest_NQR_line_MHz": 5.05}, "Mo1": {"Vzz_1e21_V_per_m2": -6.14, "asymmetry": 0.55, "isotope": "95Mo", "quadrupole_coupling_size_MHz": 3.27, "highest_NQR_line_MHz": 0.931}, "Mo2": {"Vzz_1e21_V_per_m2": 5.23, "asymmetry": 0.33, "isotope": "95Mo", "quadrupole_coupling_size_MHz": 2.78, "highest_NQR_line_MHz": 0.818}, "O1": {"Vzz_1e21_V_per_m2": 5.12, "asymmetry": 0.4, "isotope": "17O", "quadrupole_coupling_size_MHz": 3.17, "highest_NQR_line_MHz": 0.923}, "O2": {"Vzz_1e21_V_per_m2": -3.66, "asymmetry": 0.77, "isotope": "17O", "quadrupole_coupling_size_MHz": 2.27, "highest_NQR_line_MHz": 0.623}, "O3": {"Vzz_1e21_V_per_m2": 2.09, "asymmetry": 0.36, "isotope": "17O", "quadrupole_coupling_size_MHz": 1.29, "highest_NQR_line_MHz": 0.378}, "O4": {"Vzz_1e21_V_per_m2": 3.68, "asymmetry": 0.94, "isotope": "17O", "quadrupole_coupling_size_MHz": 2.28, "highest_NQR_line_MHz": 0.608}, "O5": {"Vzz_1e21_V_per_m2": 6.51, "asymmetry": 0.29, "isotope": "17O", "quadrupole_coupling_size_MHz": 4.03, "highest_NQR_line_MHz": 1.19}, "O6": {"Vzz_1e21_V_per_m2": -1.85, "asymmetry": 0.81, "isotope": "17O", "quadrupole_coupling_size_MHz": 1.15, "highest_NQR_line_MHz": 0.313}, "O7": {"Vzz_1e21_V_per_m2": 4.75, "asymmetry": 0.68, "isotope": "17O", "quadrupole_coupling_size_MHz": 2.94, "highest_NQR_line_MHz": 0.821}}}, "ground_state": {"method": "r²SCAN", "program": "dft", "energy_above_hull_meV_per_atom": 70, "magnetic_order": "none"}, "notes_on_the_results": {"notes": ["Where the asymmetry is near 1, Vzz's sign and axis say little.", "The remaining notes are on the crystal's structure and ground state.", "The crystal's relaxation moved far from the starting structure."]}, "run_times": {"this_property": ["r²SCAN single point with electric field gradients (20 atoms, 150 k-points): 14 s on 16 vCPUs (AMD EPYC)."]}}